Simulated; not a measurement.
{"formula": "NiAu2(CN)8·8H2O", "space_group": "P-1", "property": "Bader charges", "method": {"name": "r²SCAN+rVV10, with Bader's analysis of the density", "program": "our DFT code", "known_error": "In our tests on over 100 crystals, our DFT code's and VASP's mean charges of an element differed by 0.01 e in the median, and by about 0.3 e at most, in perchlorates, where our DFT code's match a calculation with all the electrons."}, "notes": ["A Bader charge is not an oxidation state: in a salt it's usually smaller, and in an alloy it also counts how the atoms share the space.", "Our own script averages the atoms' charges, and gives any maximum of the density on a bond between two like atoms of a non-metal or metalloid to those atoms.", "The values leave out spin–orbit coupling.", "The remaining notes are on the crystal's structure and ground state.", "Without a U, the gap in r²SCAN+rVV10 of a compound with moments on an open d shell can be several times too narrow.", "r²SCAN+rVV10 can choose the wrong magnetic order, or give one to a crystal that really has none."], "caution": "The crystal's structure or ground state is in some doubt; see the notes after the results.", "values": {"mean_charges_e": {"Ni": 1.41, "Au": 0.88, "C": 0.93, "O": -1.25, "N": -1.35, "H": 0.64}, "mean_basin_volumes_Å3": {"Ni": 8.6, "Au": 19.9, "C": 11.6, "O": 18.2, "N": 21.5, "H": 1.8}}, "structure": {"cell": {"a": 6.369, "b": 8.307, "c": 10.041, "alpha": 93.4, "beta": 105.9, "gamma": 99.17}, "sites": [["Ni", "1a", 0, 0, 0], ["Au", "1f", 0.5, 0, 0.5], ["Au", "1g", 0, 0.5, 0.5], ["C", "2i", 0.0104, 0.4245, 0.6856], ["C", "2i", 0.0995, 0.7302, 0.5902], ["C", "2i", 0.3162, 0.0037, 0.3047], ["C", "2i", 0.4517, 0.224, 0.5504], ["O", "2i", 0.0144, 0.2491, 0.0331], ["O", "2i", 0.2611, 0.0282, 0.9162], ["O", "2i", 0.3971, 0.445, 0.1645], ["O", "2i", 0.4156, 0.703, 0.0024], ["N", "2i", 0.0218, 0.3827, 0.7944], ["N", "2i", 0.1555, 0.8637, 0.6429], ["N", "2i", 0.2115, 0.0056, 0.1915], ["N", "2i", 0.4265, 0.3544, 0.5809], ["H", "2i", 0.0173, 0.2975, 0.9458], ["H", "2i", 0.1475, 0.3135, 0.1025], ["H", "2i", 0.2271, -0.0043, 0.8168], ["H", "2i", 0.2681, 0.7322, 0.9741], ["H", "2i", 0.3803, 0.126, 0.9416], ["H", "2i", 0.4042, 0.6173, 0.0649], ["H", "2i", 0.4716, 0.4919, 0.2602], ["H", "2i", 0.4981, 0.3896, 0.1272]], "relaxed_in": "r²SCAN+rVV10", "starting_structure": "a measured one from the Crystallography Open Database"}, "ground_state": {"method": "r²SCAN+rVV10", "program": "our DFT code", "energy_above_hull_meV_per_atom": 294, "magnetic_order": "ferromagnetic", "kind_of_order_is_decided_in_this_method": false}, "notes_on_the_results": {"notes": ["The basins leave out 3% of the cell, where the density is under 0.001 electrons per bohr³.", "The remaining notes are on the crystal's structure and ground state.", "Its volume ends 6% smaller than in the measured structure from which it began. The calculation leaves out thermal and zero-point expansion.", "The magnetic order is undecided, since the lowest states are too close to rank with confidence.", "The gap depends on the order: in r²SCAN+rVV10 and on the same k-points, another state, with opposed spins and no net moment, has a gap that is 0.05 eV wider."]}, "run_times": {"this_property": ["Our DFT code, r²SCAN+rVV10 single point with Bader charges (43 atoms, 96 k-points, spin-polarised): 2.0 min on 16 vCPUs (AMD EPYC)."]}}